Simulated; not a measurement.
{"formula": "Ca2AgAu7", "space_group": "P-4m2", "property": "relaxed structure and formation energy", "method": {"name": "r²SCAN", "program": "dft", "known_error": "On alloys and other crystals with few anions or none in our tests, it missed measured formation enthalpies by 0.05 eV per atom and volumes by 1.5% on average. Its competing phases and elements may have used any of our builds. Put on one zero, their energies agreed within 0.13 meV per atom in nine of ten, but about one magnetic run in fifty ended in another state."}, "notes": ["A learned potential took the relaxation's first steps, and DFT finished it. No distortion of lower symmetry was looked for, except any that an order of spins or orbitals brings, so the crystal may be unstable against one.", "The values with spin–orbit coupling rest on a further run, with no atom moved. All the others leave it out.", "The hull is built from a list of measured and predicted phases of these elements, in the same method. Most of those were relaxed by a learned potential and then loosely by DFT, which in a few left the potential's cell as it was.", "In our tests the cohesive energies of 22 transition metals missed by 0.4 eV per atom on average, and a compound carries its elements' errors in proportion.", "The states at the Fermi level are averaged over about 0.1 eV.", "A label such as Au1 counts that element's sites, in the structure's order.", "The formation energy is relative to fcc Ca, fcc Ag and fcc Au.", "Our list of phases has no other structure of this formula, so none was compared."], "values": {"formation_energy_eV_per_atom": -0.454, "energy_above_hull_meV_per_atom": 61, "cohesive_energy_eV_per_atom": 3.55, "band_gap_eV": 0.0, "states_at_fermi_level_per_eV_per_atom": 0.4, "unenhanced_sommerfeld_coefficient_mJ_per_K2_per_mol_of_atoms": 0.94, "density_g_per_cm3": 12.27, "volume_Å3_per_atom": 21.2, "magnetic_order": "none", "formation_energy_with_spin_orbit_eV_per_atom": -0.455, "band_gap_with_spin_orbit_eV": 0.0, "states_at_fermi_level_with_spin_orbit_per_eV_per_atom": 0.42, "dimensions_of_bonding": 3, "is_polar": false, "nearest_neighbours_Å": {"Au–Au": 2.67, "Ag–Au": 2.82, "Ca–Au": 3.1}, "neighbours": {"Ca": "8 Au (4 at 3.10 and 4 at 3.13 Å) [distorted cube]", "Ag": "8 Au at 2.82 Å", "Au1": "4 Ag at 2.82 Å and 4 Au at 2.82 Å", "Au2 and Au3": "8 Au at 2.82 to 2.83 Å", "Au4": "5 Au (1 at 2.67 and 4 at 2.83 Å) and 4 Ca at 3.10 Å", "Au5": "3 Au (1 at 2.67 and 2 at 2.82 Å), 2 Ag at 2.82 Å and 4 Ca at 3.13 Å"}, "shortest_distances_of_other_pairs_Å": {"Ca–Ag": 3.91, "Ca–Ca": 3.98, "Ag–Ag": 3.98}, "lowest_mixture_of_other_formulas": [{"formula": "Ca2Au7", "space_group": "Cmcm", "share_of_atoms": 0.8, "formation_energy_eV_per_atom": -0.571, "structure_is_by_analogy": true}, {"formula": "Ag3Au", "space_group": "Pm-3m", "share_of_atoms": 0.133, "formation_energy_eV_per_atom": -0.059, "structure_is_from": "the Materials Project"}, {"formula": "CaAu2", "space_group": "Imma", "share_of_atoms": 0.067, "formation_energy_eV_per_atom": -0.763, "structure_is_from": "the Materials Project"}], "energy_above_that_mixture_meV_per_atom": 61}, "structure": {"cell": {"a": 3.983, "c": 13.367}, "sites": [["Ca", "2g", 0, 0.5, 0.2515], ["Ag", "1a", 0, 0, 0], ["Au", "1b", 0.5, 0.5, 0], ["Au", "1c", 0.5, 0.5, 0.5], ["Au", "1d", 0, 0, 0.5], ["Au", "2g", 0, 0.5, 0.6509], ["Au", "2g", 0, 0.5, 0.8504]], "relaxed_in": "r²SCAN", "before_relaxation": {"source": "a calculated one from the Alexandria database", "space_group": "P-4m2", "cell": {"a": 4.035, "c": 13.437}, "sites": [["Ca", "2g", 0, 0.5, 0.2532], ["Ag", "1a", 0, 0, 0], ["Au", "1b", 0.5, 0.5, 0], ["Au", "1c", 0.5, 0.5, 0.5], ["Au", "1d", 0, 0, 0.5], ["Au", "2g", 0, 0.5, 0.6506], ["Au", "2g", 0, 0.5, 0.85]]}}, "notes_on_the_results": {"notes": ["No lower state came from starting with parallel spins."]}, "run_times": {"relaxation_and_ground_state": ["The learned potential PET-MAD, first guess at the structure, which DFT may not use (10 atoms): 11 s on 4 vCPUs (Intel Xeon).", "r²SCAN single point, 5 runs (10 atoms): from 25 s (50 k-points, spin-polarised) to 57 s (486 k-points) on 4 vCPUs (Intel Xeon), summing to 3.3 min.", "r²SCAN relaxation (10 atoms, 243 k-points, 4 steps): 8 s on 16 vCPUs (Intel Xeon).", "r²SCAN single point with band energies (10 atoms, 196 k-points, bands at 123 k-points): 21 s on 16 vCPUs (Intel Xeon).", "r²SCAN single point with density of states (10 atoms, 150 k-points, 1,200-point k-mesh for the density of states): 18 s on 16 vCPUs (Intel Xeon).", "r²SCAN+SOC single point with density of states (10 atoms, 150 k-points, 1,200-point k-mesh for the density of states): 93 s on 16 vCPUs (Intel Xeon).", "Together these used 51 vCPU-minutes."]}}